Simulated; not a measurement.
{"formula": "LaNi9Si4", "space_group": "I4/mcm", "property": "Bader charges", "method": {"name": "r²SCAN, with Bader's analysis of the density", "program": "our DFT code", "known_error": "In our tests on over 100 crystals, our DFT code's and VASP's mean charges of an element differed by 0.01 e in the median, and by about 0.3 e at most, in perchlorates, where our DFT code's match a calculation with all the electrons."}, "notes": ["Sites are numbered by element in the order of the structure's list, and are given only where an element's atoms differ by 0.05 e or more.", "A Bader charge is not an oxidation state: in a salt it's usually smaller, and in an alloy it also counts how the atoms share the space.", "Our own script averages the atoms' charges, and gives any maximum of the density on a bond between two like atoms of a non-metal or metalloid to those atoms.", "Electrons between the atoms, as in an electride, count as an atom's unless the density has a maximum there."], "values": {"mean_charges_e": {"La": 1.61, "Ni": -0.3, "Si": 0.28}, "charges_of_unlike_sites_e": {"Ni1": -0.49, "Ni2": -0.27, "Ni3": -0.29}, "mean_basin_volumes_Å3": {"La": 19.2, "Ni": 11.7, "Si": 12.0}}, "structure": {"cell": {"a": 7.802, "c": 11.341}, "sites": [["La", "4a", 0, 0, 0.25], ["Ni", "4d", 0, 0.5, 0], ["Ni", "16k", 0.0682, 0.2053, 0], ["Ni", "16l", 0.1293, 0.6293, 0.3155], ["Si", "16l", 0.1711, 0.6711, 0.1165]], "relaxed_in": "r²SCAN", "starting_structure": "a measured one from the Crystallography Open Database"}, "ground_state": {"method": "r²SCAN", "program": "our DFT code", "energy_above_hull_meV_per_atom": 2, "magnetic_order": "none"}, "run_times": {"this_property": ["Our DFT code, r²SCAN single point with Bader charges (28 atoms, 7×7×7 k-mesh): 36 s on 16 vCPUs (AMD EPYC)."]}}